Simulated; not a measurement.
{"formula": "Nb3MoSeS7", "space_group": "R3m", "property": "band gap", "method": {"name": "HSE06, without phonons or spin–orbit coupling", "program": "dft", "known_error": "In our tests HSE06 left no gap in two magnets that are measured to have one of about 1 eV or more."}, "notes": ["The calculation keeps the crystal's symmetry, so it could miss a gap that needs orbitals or charges to order, or atoms to pair.", "Spin–orbit coupling, which is left out, can open a gap in a partly filled 4d or 5d shell.", "An atomic sphere holds only a third to three quarters of a 4d or 5d ion's spin.", "The remaining notes are on the crystal's structure and ground state.", "r²SCAN+rVV10 can give a metal moments that are too large, or that the real one lacks, and can choose the wrong order."], "caution": "The crystal's structure or ground state is in some doubt; see the notes after the results.", "values": {"band_gap_eV": 0.0, "sizes_of_the_largest_moments_within_atomic_spheres_μB": {"Nb": 0.51}}, "structure": {"cell": {"a": 3.319, "c": 73.738}, "sites": [["Nb", "3a", 0, 0, 0], ["Nb", "3a", 0, 0, 0.2501], ["Nb", "3a", 0, 0, 0.5003], ["Mo", "3a", 0, 0, 0.7484], ["Se", "3a", 0, 0, 0.1044], ["S", "3a", 0, 0, 0.0616], ["S", "3a", 0, 0, 0.3121], ["S", "3a", 0, 0, 0.3546], ["S", "3a", 0, 0, 0.5622], ["S", "3a", 0, 0, 0.6047], ["S", "3a", 0, 0, 0.8124], ["S", "3a", 0, 0, 0.8548]], "relaxed_in": "r²SCAN+rVV10", "starting_structure": "a calculated one, made by putting other elements into a structure from the Materials Project or the Crystallography Open Database and relaxing it with the learned potential PET-OMat"}, "ground_state": {"method": "r²SCAN+rVV10", "program": "dft", "energy_above_hull_meV_per_atom": 15, "band_gap_eV": 0.0, "magnetic_order": "ferromagnetic", "kind_of_order_is_decided_in_this_method": false}, "notes_on_the_results": {"notes": ["Neither spin has a gap at the Fermi level in HSE06.", "The remaining notes are on the crystal's structure and ground state.", "The crystal's relaxation moved far from the starting structure.", "The magnetic order is undecided, since the lowest states are too close to rank with confidence."]}, "run_times": {"this_property": ["HSE06 single point with band energies, 2 runs (12 atoms, 64 k-points, bands at 6 k-points, spin-polarised): 1.8 to 2.4 min each on 16 vCPUs (AMD EPYC).", "PBEsol+U single point, 5 runs (12 atoms, 25 k-points, spin-polarised): 18 to 33 s each on 4 vCPUs (AMD EPYC), summing to 2.1 min.", "PBEsol+U search for the lowest filling of the orbitals (12 atoms, 25 k-points, spin-polarised, light settings): 4.1 min on 4 vCPUs (AMD EPYC).", "PBEsol+U single point (12 atoms, 25 k-points, spin-polarised): 17 s on 4 vCPUs (AMD EPYC).", "Together these used 93 vCPU-minutes."]}}